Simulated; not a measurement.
{"formula": "Zr2RhPt3Si4", "space_group": "P-4m2", "property": "plasma frequency and Fermi velocity", "method": {"name": "r²SCAN", "program": "The DFT code and BoltzTraP2 26.3.1", "known_error": "In our tests on 28 metals, its plasma frequencies missed the measured ones by 13% in the median and were mostly too high, most of all in the magnets Fe and FeSn, at 1.7 and 2.6 times the measured."}, "notes": ["BoltzTraP2 interpolated the bands from 315 irreducible k-points. The sums over the Fermi surface are at 300 K, without spin–orbit coupling. The plasma frequency is Drude's, unscreened. All electrons are taken to have one mean free path λ, which isn't calculated. Correlations that make electrons heavier are left out."], "values": {"plasma_frequency_eV": 2.58, "rms_fermi_velocity_1e5_m_per_s": 4.16, "resistivity_times_mean_free_path_1e-16_ohm_m2": 35.9, "lowest_plasma_frequency_eV": 1.97, "highest_plasma_frequency_eV": 2.83, "resistivity_times_mean_free_path_along_best_axis_1e-16_ohm_m2": 28.8, "resistivity_times_mean_free_path_along_worst_axis_1e-16_ohm_m2": 70.1}, "structure": {"cell": {"a": 3.867, "c": 10.641}, "sites": [["Zr", "2g", 0, 0.5, 0.223], ["Rh", "1a", 0, 0, 0], ["Pt", "1b", 0.5, 0.5, 0], ["Pt", "2g", 0, 0.5, 0.6386], ["Si", "1c", 0.5, 0.5, 0.5], ["Si", "1d", 0, 0, 0.5], ["Si", "2g", 0, 0.5, 0.8601]], "relaxed_in": "r²SCAN", "starting_structure": "a calculated one from the Alexandria database"}, "ground_state": {"method": "r²SCAN", "program": "dft", "energy_above_hull_meV_per_atom": 49, "magnetic_order": "none"}, "notes_on_the_results": {"notes": ["The plasma frequency is 2.83 eV in the ab plane and 1.97 along c, with a root mean square of 2.58. On their own k-mesh, these sums have 0.23 states per eV and atom at the Fermi level.", "The resistivity times λ is 28.8 × 10⁻¹⁶ Ω m² in the ab plane and 70.1 along c, with a harmonic mean of 35.9."]}, "run_times": {"this_property": ["r²SCAN single point with band energies (10 atoms, 294 k-points, bands at 56 k-points): 19 s on 4 vCPUs (AMD EPYC).", "r²SCAN single point with band energies, 4 runs (10 atoms, 294 k-points): from 12 s (bands at 140 k-points) to 23 s (bands at 320 k-points) on 16 vCPUs (AMD EPYC), summing to 71 s.", "BoltzTraP2, band interpolation and Boltzmann transport, 3 runs (10 atoms): from 3 s (4 bands, 56 irreducible k-points) to 4 s (5 bands, 315 irreducible k-points) on 4 vCPUs (Intel Xeon), summing to 11 s.", "Together these used 21 vCPU-minutes."]}}